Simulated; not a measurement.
{"formula": "C14H13IN2O5", "space_group": "Cc", "property": "electric field gradients and quadrupole couplings", "method": {"name": "r²SCAN+rVV10", "program": "dft", "known_error": "In our tests on 74 crystals, 83 quadrupole couplings of various elements lay typically 10% from the measured ones, and within 25% four times in five, though small ones can be far off."}, "notes": ["The gradients are for atoms at rest. Vzz is the tensor's principal value of largest size. A coupling is the size of eQVzz/h, for the isotope's tabulated quadrupole moment Q (Stone, IAEA, INDC(NDS)-0833, 2021). A site's number counts its element's sites in the structure's order.", "Spin–orbit coupling is left out, which can move the gradients at and beside I. In our tests it moved some heavy elements' by next to nothing, and Bi's in Bi₂Se₃ by over half.", "Our tests had no ²H, and no ¹⁴N in a molecule. Where water or a CH₃, NH₃ or NH₄ group turns, a measured coupling is an average, and can be far smaller.", "The remaining notes are on the crystal's structure and ground state.", "In a crystal of molecules, the gap in r²SCAN+rVV10 was typically 35 to 45% narrower than by G₀W₀ in our tests."], "caution": "Some of these results are doubtful; see the notes after them.", "structure": {"cell": {"a": 22.626, "b": 9.574, "c": 6.869, "beta": 107.86}, "sites": [["C", "4a", 0, 0.0538, 0], ["C", "4a", 0.0191, 0.174, 0.5138], ["C", "4a", 0.1332, 0.1444, 0.5563], ["C", "4a", 0.1424, 0.2233, 0.3981], ["C", "4a", 0.1674, 0.3604, 0.0767], ["C", "4a", 0.1817, 0.098, 0.7212], ["C", "4a", 0.2032, 0.2508, 0.402], ["C", "4a", 0.242, 0.1306, 0.7249], ["C", "4a", 0.253, 0.2048, 0.5663], ["C", "4a", 0.3131, 0.4424, 0.0226], ["C", "4a", 0.392, 0.1489, 0.3706], ["C", "4a", 0.4063, 0.3807, 0.964], ["C", "4a", 0.4707, 0.4214, 0.9874], ["C", "4a", 0.4771, 0.3004, 0.4836], ["H", "4a", 0.1028, 0.253, 0.2704], ["H", "4a", 0.1398, 0.4412, 0.1203], ["H", "4a", 0.1376, 0.2719, 0.0096], ["H", "4a", 0.1724, 0.038, 0.8419], ["H", "4a", 0.1884, 0.4025, -0.0338], ["H", "4a", 0.2811, 0.0981, 0.8529], ["H", "4a", 0.3001, 0.2276, 0.5692], ["H", "4a", 0.287, 0.4046, 0.8713], ["H", "4a", 0.2927, 0.4623, 0.5584], ["H", "4a", 0.3143, 0.3625, 0.1363], ["H", "4a", 0.3427, 0.1596, 0.2915], ["H", "4a", 0.4, 0.1076, 0.5245], ["H", "4a", 0.4139, 0.0818, 0.2846], ["O", "4a", 0.0109, 0.298, 0.0535], ["O", "4a", 0.2179, 0.3176, 0.249], ["O", "4a", 0.3752, 0.4794, 0.0293], ["O", "4a", 0.3842, 0.2683, 0.8975], ["O", "4a", 0.417, 0.2883, 0.3826], ["N", "4a", 0.0607, 0.0398, 0.0279], ["N", "4a", 0.0715, 0.0984, 0.5373], ["I", "4a", 0.0198, 0.3879, 0.548]], "relaxed_in": "r²SCAN+rVV10", "starting_structure": "a measured one from the Crystallography Open Database"}, "values": {"sites": {"C1": {"Vzz_1e21_V_per_m2": 0.95, "asymmetry": 0.69}, "C2": {"Vzz_1e21_V_per_m2": -1.57, "asymmetry": 0.86}, "C3": {"Vzz_1e21_V_per_m2": -3.03, "asymmetry": 0.64}, "C4": {"Vzz_1e21_V_per_m2": 2.16, "asymmetry": 0.44}, "C5": {"Vzz_1e21_V_per_m2": 4.63, "asymmetry": 0.04}, "C6": {"Vzz_1e21_V_per_m2": 2.37, "asymmetry": 0.24}, "C7": {"Vzz_1e21_V_per_m2": -3.45, "asymmetry": 0.1}, "C8": {"Vzz_1e21_V_per_m2": 3.08, "asymmetry": 0.04}, "C9": {"Vzz_1e21_V_per_m2": 2.3, "asymmetry": 0.25}, "C10": {"Vzz_1e21_V_per_m2": 4.96, "asymmetry": 0.01}, "C11": {"Vzz_1e21_V_per_m2": 5.05, "asymmetry": 0.03}, "C12": {"Vzz_1e21_V_per_m2": 2.95, "asymmetry": 0.99}, "C13": {"Vzz_1e21_V_per_m2": 0.52, "asymmetry": 0.34}, "C14": {"Vzz_1e21_V_per_m2": 2.98, "asymmetry": 0.96}, "H1": {"Vzz_1e21_V_per_m2": 2.72, "asymmetry": 0.11, "isotope": "2H", "quadrupole_coupling_size_MHz": 0.188, "highest_NQR_line_MHz": 0.146}, "H2": {"Vzz_1e21_V_per_m2": 2.68, "asymmetry": 0.09, "isotope": "2H", "quadrupole_coupling_size_MHz": 0.185, "highest_NQR_line_MHz": 0.143}, "H3": {"Vzz_1e21_V_per_m2": 2.64, "asymmetry": 0.08, "isotope": "2H", "quadrupole_coupling_size_MHz": 0.183, "highest_NQR_line_MHz": 0.141}, "H4": {"Vzz_1e21_V_per_m2": 2.9, "asymmetry": 0.07, "isotope": "2H", "quadrupole_coupling_size_MHz": 0.2, "highest_NQR_line_MHz": 0.154}, "H5": {"Vzz_1e21_V_per_m2": 2.8, "asymmetry": 0.1, "isotope": "2H", "quadrupole_coupling_size_MHz": 0.194, "highest_NQR_line_MHz": 0.15}, "H6": {"Vzz_1e21_V_per_m2": 2.89, "asymmetry": 0.05, "isotope": "2H", "quadrupole_coupling_size_MHz": 0.2, "highest_NQR_line_MHz": 0.152}, "H7": {"Vzz_1e21_V_per_m2": 2.88, "asymmetry": 0.05, "isotope": "2H", "quadrupole_coupling_size_MHz": 0.199, "highest_NQR_line_MHz": 0.152}, "H8": {"Vzz_1e21_V_per_m2": 2.76, "asymmetry": 0.11, "isotope": "2H", "quadrupole_coupling_size_MHz": 0.191, "highest_NQR_line_MHz": 0.148}, "H9": {"Vzz_1e21_V_per_m2": 2.83, "asymmetry": 0.09, "isotope": "2H", "quadrupole_coupling_size_MHz": 0.195, "highest_NQR_line_MHz": 0.151}, "H10": {"Vzz_1e21_V_per_m2": 2.79, "asymmetry": 0.08, "isotope": "2H", "quadrupole_coupling_size_MHz": 0.193, "highest_NQR_line_MHz": 0.148}, "H11": {"Vzz_1e21_V_per_m2": 2.78, "asymmetry": 0.1, "isotope": "2H", "quadrupole_coupling_size_MHz": 0.192, "highest_NQR_line_MHz": 0.149}, "H12": {"Vzz_1e21_V_per_m2": 2.73, "asymmetry": 0.09, "isotope": "2H", "quadrupole_coupling_size_MHz": 0.189, "highest_NQR_line_MHz": 0.146}, "H13": {"Vzz_1e21_V_per_m2": 2.75, "asymmetry": 0.09, "isotope": "2H", "quadrupole_coupling_size_MHz": 0.19, "highest_NQR_line_MHz": 0.146}, "O1": {"Vzz_1e21_V_per_m2": -14.4, "asymmetry": 0.11, "isotope": "17O", "quadrupole_coupling_size_MHz": 8.9, "highest_NQR_line_MHz": 2.66}, "O2": {"Vzz_1e21_V_per_m2": 17.3, "asymmetry": 0.71, "isotope": "17O", "quadrupole_coupling_size_MHz": 10.7, "highest_NQR_line_MHz": 2.97}, "O3": {"Vzz_1e21_V_per_m2": 15.8, "asymmetry": 0.38, "isotope": "17O", "quadrupole_coupling_size_MHz": 9.76, "highest_NQR_line_MHz": 2.85}, "O4": {"Vzz_1e21_V_per_m2": -14.7, "asymmetry": 0.06, "isotope": "17O", "quadrupole_coupling_size_MHz": 9.12, "highest_NQR_line_MHz": 2.73}, "O5": {"Vzz_1e21_V_per_m2": 15.8, "asymmetry": 0.33, "isotope": "17O", "quadrupole_coupling_size_MHz": 9.75, "highest_NQR_line_MHz": 2.87}, "N1": {"Vzz_1e21_V_per_m2": -9.13, "asymmetry": 0.67, "isotope": "14N", "quadrupole_coupling_size_MHz": 4.51, "highest_NQR_line_MHz": 4.14}, "N2": {"Vzz_1e21_V_per_m2": -6.4, "asymmetry": 0.5, "isotope": "14N", "quadrupole_coupling_size_MHz": 3.17, "highest_NQR_line_MHz": 2.77}, "I": {"Vzz_1e21_V_per_m2": 129, "asymmetry": 0.08, "Vzz_axis": "towards a neighbouring C", "isotope": "127I", "quadrupole_coupling_size_MHz": 2146, "highest_NQR_line_MHz": 643}}}, "ground_state": {"method": "r²SCAN+rVV10", "program": "dft", "energy_above_hull_meV_per_atom": 311, "magnetic_order": "none"}, "notes_on_the_results": {"notes": ["Among the atoms of I, Vzz lies along 2 different directions.", "By Löwdin's projections, I's p orbital along the axis of Vzz holds 0.99 electrons, and the two across it 1.92 each on average. These counts move charge from anions to cations, so they compare only between sites with like neighbours, and to about 0.03 electron. In our tests such counts followed large changes of a gradient, but not always those of about 10%.", "Where the asymmetry is near 1, Vzz's sign and axis say little.", "The remaining notes are on the crystal's structure and ground state.", "Its volume ends 8% smaller than in the measured structure from which it began. The calculation leaves out thermal and zero-point expansion."]}, "run_times": {"this_property": ["r²SCAN+rVV10 single point with electric field gradients (70 atoms, 64 k-points): 62 s on 16 vCPUs (Intel Xeon).", "r²SCAN+rVV10 single point (70 atoms, 64 k-points): 94 s on 16 vCPUs (Intel Xeon).", "Together these used 42 vCPU-minutes."]}}